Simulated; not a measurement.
{"material": "amorphous SiO₂/largely crystalline HfO₂ with an oxide layer of 75% Zr and 25% Sn", "family": "dipole layers between amorphous silica and largely crystalline hafnia", "design": {"dopant": "Zr", "codopant": "Sn", "share": 25}, "added_cations_1e14_per_cm2": {"Sn": 1.81, "Zr": 5.44}, "method": "Learned potentials made this structure. NEP89 quenched the two films, and PET-MAD relaxed them, and then, with every mass set to 25 u, melted the middle of the stack at 5000 K, held it at 3200 K for 4.5 ps, cooled it to 1400 K in 9 ps and then to 100 K, and relaxed it. r²SCAN at 500 eV (PAW, Γ point, dipole correction) then relaxed it for up to 12 steps, towards 0.12 eV/Å. Atoms tagged 0 stayed where the potentials put them, and those tagged 2 moved as one body. The undoped stacks' and crystalline oxides' values were calculated beforehand in the DFT code, with the same PAW files. A threshold shift is the vacuum step of a blank, which is the same stack with a layer of HfO₂, less this stack's.", "check_against_measurements": "This method missed its check: for six elements, differences between mean shifts were 0.32 V off, where 0.25 was allowed and predicting no change gives 0.44. That supports a large change's direction, and not its size. The other quantities are unchecked. No measured shift was compared for Sn. No measured shift was compared for Zr.", "limits": "There is no silicon channel, gate metal or fixed charge, and the layer was put at the interface by hand. The potentials have no explicit long-range electrostatics. PET-MAD's energies favour large dipoles more than r²SCAN's do, so it probably exaggerates differences between layers. The slab's free faces can set its gap. The melt's height is fixed by an assumed volume for each oxide, which the added thickness mostly repeats.", "note": "This is one small glass. Its step scatters from glass to glass by 0.6 to 1.2 V, depending on the layer, so only the mean of many is a prediction. A state's shares are as the DFT code divides it among the atoms, and another division would give other shares.", "zero_of_the_shifts": "The blank only adds HfO₂ to HfO₂, which should shift nothing, yet its vacuum step lies 0.26 ± 0.05 V from that of the stack with no layer, for an unknown cause. So the zero of these shifts is unsure by about that much, and those from the blank were mostly more negative than the measured ones. This layer's mean shift is negative from the blank and positive from the stack with no layer, so the calculation doesn't show which way it moves a threshold.", "threshold_shift_of_all_cells_V": {"mean": -0.15, "standard_error": 0.069, "cells": 124, "mean_from_the_stack_with_no_layer": 0.107}, "r2SCAN": {"vacuum_step_hafnia_less_silica_eV": -1.472, "slab_gap_eV": 3.065, "highest_filled_state_shares": {"O": 0.95, "Si": 0.0, "Hf": 0.04, "Zr": 0.0, "Sn": 0.0}, "lowest_empty_state_shares": {"O": 0.54, "Si": 0.03, "Hf": 0.01, "Zr": 0.02, "Sn": 0.4}, "threshold_shift_V": 0.326, "largest_force_left_eV_per_angstrom": 0.09, "dopants": {"Sn": {"effective_coordination_number": 4.45, "oxygen_bond_angstrom": 2.0, "share_of_its_oxygens_on_Si": 0.38, "share_of_its_oxygens_on_Hf": 0.38}, "Zr": {"effective_coordination_number": 4.87, "oxygen_bond_angstrom": 2.046, "share_of_its_oxygens_on_Si": 0.33, "share_of_its_oxygens_on_Hf": 0.54}}, "Si_O_Si_bridges": 42, "oxygens_on_one_Si": 12, "O_O_bonds": 0}, "structure_from_the_learned_potentials": {"cell_angstrom": [10.5, 10.5, 29.0], "elements": "O O O O O O O O O Si O O Si Si O Si Si Si O O O O O O O Si O O O O O Si O O O O O O O O O O Si Si Si O Si O O O Si O O O Si Si O O Si Si Si O Si O Si Si O O Si O Si Si O Hf O O Hf Hf Hf O O Hf Hf O O O O Hf O O O O Hf Hf Hf Hf Hf O O O O Hf Hf O O O Hf O Hf O O O Hf Hf O O Hf O O Hf O Hf O O O Hf Hf O O O O O O Hf O O O O O O O O O O Zr O Zr Sn O O O Zr Zr O O O Zr O O O Zr O O O O Sn O O", "tags": "011011101101010001010010001001110010000111001101111111010001000001001111211122121221111211221111112221122222122211212222221212211111221222121111111111111111111111111111", "positions_angstrom": [[2.528, 2.356, 7.614], [2.607, 8.564, 10.433], [8.608, 10.354, 10.378], [9.384, 2.866, 5.341], [2.07, 2.004, 12.063], [0.532, 4.112, 11.505], [9.149, 1.74, 15.27], [5.701, 1.542, 7.999], [4.359, 1.991, 10.254], [1.428, 7.73, 9.745], [9.777, 0.232, 5.611], [1.173, 6.319, 10.501], [1.121, 2.605, 8.388], [10.11, 3.028, 15.459], [4.651, 5.591, 5.071], [5.046, 5.304, 8.225], [5.757, 1.38, 6.386], [9.044, 9.091, 9.496], [10.267, 6.33, 7.427], [7.424, 7.211, 16.748], [6.161, 8.542, 7.729], [0.676, 4.146, 8.231], [6.501, 4.648, 16.12], [8.3, 8.687, 6.059], [2.06, 7.514, 8.212], [2.782, 2.344, 5.995], [3.713, 10.462, 11.77], [6.246, 7.569, 5.286], [6.214, 5.723, 7.194], [0.293, 10.41, 16.176], [10.469, 8.431, 9.937], [10.356, 5.469, 10.961], [2.756, 3.814, 5.307], [6.211, 10.37, 5.912], [7.154, 2.129, 10.119], [10.495, 1.789, 7.546], [9.468, 9.701, 8.065], [2.093, 6.323, 5.902], [4.251, 1.66, 5.773], [5.301, 8.955, 10.218], [1.148, 2.06, 9.853], [7.547, 8.095, 12.542], [6.706, 8.83, 6.232], [8.045, 3.649, 5.927], [3.972, 8.996, 11.159], [7.406, 0.916, 12.392], [3.29, 5.213, 5.89], [7.774, 8.019, 9.569], [9.646, 1.971, 11.471], [5.234, 6.579, 9.29], [3.635, 1.593, 11.662], [5.505, 3.987, 9.066], [0.604, 3.313, 14.227], [5.236, 8.502, 16.49], [1.117, 7.121, 6.941], [8.213, 1.276, 11.056], [1.428, 1.684, 5.346], [7.371, 4.934, 5.099], [9.78, 4.975, 8.193], [0.68, 2.515, 11.335], [6.162, 5.963, 5.588], [6.855, 2.518, 5.951], [9.676, 9.382, 6.494], [8.59, 4.231, 7.367], [10.389, 1.69, 5.915], [6.153, 7.976, 9.225], [3.717, 4.89, 7.42], [0.492, 8.458, 6.249], [7.977, 6.546, 12.755], [9.342, 5.212, 9.706], [5.696, 2.399, 9.388], [9.449, 0.118, 15.306], [3.613, 9.106, 23.929], [1.93, 7.01, 16.471], [9.241, 5.674, 18.124], [7.153, 5.818, 20.224], [1.864, 2.706, 23.499], [1.864, 7.955, 23.496], [10.371, 3.986, 18.344], [7.115, 6.666, 23.865], [8.524, 2.956, 18.568], [3.613, 5.291, 22.398], [5.364, 7.954, 23.497], [0.774, 5.611, 15.554], [6.372, 1.979, 15.557], [1.684, 0.006, 18.227], [5.562, 3.045, 18.445], [0.117, 0.041, 22.398], [0.271, 7.894, 19.738], [1.779, 4.893, 18.386], [0.111, 3.856, 23.922], [5.362, 9.421, 22.109], [2.025, 1.346, 19.779], [5.426, 6.716, 19.826], [5.303, 1.314, 19.658], [10.425, 9.353, 18.276], [6.969, 9.281, 17.616], [3.613, 2.82, 20.221], [0.114, 6.667, 23.865], [3.615, 1.416, 23.871], [1.864, 4.17, 22.107], [3.708, 4.016, 18.677], [5.618, 6.36, 16.4], [8.866, 9.425, 22.105], [1.866, 1.444, 21.917], [8.867, 6.696, 21.911], [8.864, 2.704, 23.491], [0.115, 9.108, 23.923], [8.996, 1.362, 19.749], [7.111, 3.854, 23.918], [5.36, 1.442, 21.911], [7.115, 1.415, 23.862], [8.969, 6.786, 19.776], [1.742, 6.487, 19.764], [5.364, 6.693, 21.913], [8.018, 9.864, 15.714], [5.362, 2.705, 23.492], [8.863, 4.173, 22.104], [8.869, 1.445, 21.909], [0.113, 5.29, 22.397], [1.866, 6.692, 21.913], [7.114, 0.038, 22.396], [0.108, 0.12, 20.235], [3.614, 3.857, 23.924], [2.834, 2.225, 18.015], [7.113, 5.29, 22.396], [3.614, 0.039, 22.402], [0.029, 5.351, 20.255], [5.954, 0.451, 17.981], [5.591, 10.187, 14.022], [3.602, 5.611, 20.267], [3.688, 0.198, 20.245], [1.867, 9.419, 22.105], [8.865, 7.957, 23.493], [7.134, 0.664, 20.316], [3.614, 6.665, 23.868], [0.114, 1.415, 23.868], [5.361, 4.171, 22.102], [5.902, 8.391, 19.118], [7.114, 9.106, 23.922], [0.324, 2.588, 19.681], [3.14, 2.698, 15.353], [5.282, 6.926, 14.489], [8.519, 8.431, 18.785], [9.155, 6.307, 16.105], [4.978, 5.673, 18.19], [2.019, 1.118, 16.528], [4.832, 6.089, 12.791], [4.215, 7.986, 12.429], [9.541, 10.094, 13.79], [6.665, 5.655, 12.221], [7.564, 9.805, 13.498], [7.076, 3.046, 17.011], [10.487, 7.788, 16.83], [8.922, 0.221, 18.116], [0.577, 2.731, 16.77], [4.753, 1.54, 14.637], [3.245, 4.992, 13.018], [2.52, 7.537, 18.298], [3.469, 0.154, 15.492], [4.299, 8.811, 14.779], [4.541, 2.242, 12.819], [3.413, 5.565, 16.032], [8.361, 6.314, 14.3], [9.11, 4.121, 16.149], [2.292, 4.411, 14.715], [2.464, 8.158, 15.032], [9.367, 6.192, 11.993]]}, "structure_after_r2SCAN": {"cell_angstrom": [10.5, 10.5, 29.0], "elements": "O O O O O O O O O Si O O Si Si O Si Si Si O O O O O O O Si O O O O O Si O O O O O O O O O O Si Si Si O Si O O O Si O O O Si Si O O Si Si Si O Si O Si Si O O Si O Si Si O Hf O O Hf Hf Hf O O Hf Hf O O O O Hf O O O O Hf Hf Hf Hf Hf O O O O Hf Hf O O O Hf O Hf O O O Hf Hf O O Hf O O Hf O Hf O O O Hf Hf O O O O O O Hf O O O O O O O O O O Zr O Zr Sn O O O Zr Zr O O O Zr O O O Zr O O O O Sn O O", "tags": "011011101101010001010010001001110010000111001101111111010001000001001111211122121221111211221111112221122222122211212222221212211111221222121111111111111111111111111111", "positions_angstrom": [[2.528, 2.356, 7.614], [2.681, 8.474, 10.506], [8.651, 10.337, 10.39], [9.384, 2.866, 5.341], [2.119, 1.958, 12.069], [0.572, 4.074, 11.547], [9.366, 1.961, 15.966], [5.701, 1.542, 7.999], [4.441, 1.984, 10.367], [1.48, 7.708, 9.768], [9.777, 0.232, 5.611], [1.208, 6.28, 10.486], [1.121, 2.605, 8.388], [10.43, 3.224, 15.924], [4.651, 5.591, 5.071], [5.046, 5.304, 8.225], [5.757, 1.38, 6.386], [9.083, 9.075, 9.503], [10.267, 6.33, 7.427], [7.826, 7.227, 17.172], [6.161, 8.542, 7.729], [0.676, 4.146, 8.231], [6.81, 4.668, 16.466], [8.3, 8.687, 6.059], [2.06, 7.514, 8.212], [2.782, 2.344, 5.995], [3.781, 10.404, 11.819], [6.246, 7.569, 5.286], [6.214, 5.723, 7.194], [0.706, 10.689, 16.395], [10.52, 8.431, 9.941], [10.406, 5.443, 10.999], [2.756, 3.814, 5.307], [6.211, 10.37, 5.912], [7.175, 2.09, 10.147], [10.495, 1.789, 7.546], [9.468, 9.701, 8.065], [2.093, 6.323, 5.902], [4.251, 1.66, 5.773], [5.348, 8.938, 10.235], [1.178, 2.055, 9.849], [7.974, 8.243, 12.892], [6.706, 8.83, 6.232], [8.045, 3.649, 5.927], [4.053, 8.929, 11.23], [7.519, 0.884, 12.46], [3.29, 5.213, 5.89], [7.805, 8.011, 9.572], [9.698, 1.94, 11.476], [5.263, 6.572, 9.284], [3.702, 1.53, 11.761], [5.507, 3.967, 9.055], [0.9, 3.421, 14.663], [5.664, 8.562, 17.076], [1.117, 7.121, 6.941], [8.257, 1.249, 11.076], [1.428, 1.684, 5.346], [7.371, 4.934, 5.099], [9.78, 4.975, 8.193], [0.736, 2.479, 11.342], [6.162, 5.963, 5.588], [6.855, 2.518, 5.951], [9.676, 9.382, 6.494], [8.59, 4.231, 7.367], [10.389, 1.69, 5.915], [6.179, 7.968, 9.226], [3.717, 4.89, 7.42], [0.492, 8.458, 6.249], [8.338, 6.67, 13.112], [9.381, 5.21, 9.737], [5.716, 2.384, 9.41], [9.734, 0.339, 15.75], [4.182, 9.186, 24.4], [2.368, 7.085, 16.969], [9.819, 5.795, 18.554], [7.719, 5.845, 20.691], [2.433, 2.786, 23.969], [2.434, 8.035, 23.967], [10.89, 4.097, 18.887], [7.685, 6.746, 24.336], [9.054, 3.026, 18.949], [4.182, 5.371, 22.869], [5.934, 8.034, 23.968], [1.18, 5.742, 15.982], [6.635, 2.121, 15.821], [2.123, 0.141, 18.6], [6.073, 3.082, 18.809], [0.687, 0.121, 22.868], [0.767, 7.959, 20.276], [2.31, 5.044, 18.82], [0.681, 3.936, 24.393], [5.932, 9.501, 22.58], [2.556, 1.414, 20.218], [5.99, 6.726, 20.288], [5.862, 1.392, 20.099], [10.963, 9.386, 18.819], [7.45, 9.283, 18.104], [4.178, 2.878, 20.641], [0.684, 6.747, 24.336], [4.185, 1.496, 24.342], [2.434, 4.25, 22.578], [4.24, 4.071, 19.105], [5.992, 6.381, 16.764], [9.436, 9.505, 22.576], [2.436, 1.524, 22.388], [9.437, 6.776, 22.381], [9.433, 2.784, 23.962], [0.684, 9.188, 24.393], [9.539, 1.46, 20.184], [7.681, 3.934, 24.389], [5.93, 1.522, 22.382], [7.685, 1.495, 24.332], [9.5, 6.84, 20.239], [2.293, 6.576, 20.239], [5.933, 6.773, 22.384], [8.418, 9.944, 16.186], [5.932, 2.785, 23.963], [9.433, 4.253, 22.574], [9.439, 1.525, 22.38], [0.683, 5.37, 22.867], [2.436, 6.772, 22.384], [7.684, 0.118, 22.867], [0.681, 0.206, 20.707], [4.184, 3.937, 24.395], [3.217, 2.393, 18.442], [7.683, 5.37, 22.867], [4.184, 0.119, 22.873], [0.579, 5.424, 20.723], [6.499, 0.495, 18.436], [5.893, 10.285, 14.39], [4.146, 5.683, 20.726], [4.227, 0.289, 20.682], [2.436, 9.499, 22.576], [9.435, 8.037, 23.964], [7.692, 0.767, 20.772], [4.183, 6.745, 24.339], [0.684, 1.495, 24.339], [5.931, 4.251, 22.573], [6.428, 8.436, 19.667], [7.684, 9.186, 24.392], [0.854, 2.681, 20.186], [3.46, 2.824, 15.693], [5.615, 7.173, 14.885], [9.026, 8.466, 19.234], [9.588, 6.464, 16.5], [5.479, 5.757, 18.616], [2.365, 1.308, 16.929], [5.117, 6.285, 13.208], [4.385, 7.95, 12.489], [9.717, 10.577, 14.158], [6.962, 5.804, 12.749], [7.85, 9.983, 13.783], [7.55, 3.07, 17.274], [10.956, 7.934, 17.275], [9.518, 0.277, 18.603], [0.958, 2.973, 17.202], [5.02, 1.682, 14.859], [3.633, 5.066, 13.497], [2.932, 7.711, 18.774], [3.878, 0.361, 15.958], [4.713, 9.023, 15.452], [4.562, 2.124, 12.992], [3.838, 5.659, 16.448], [8.891, 6.527, 14.628], [9.391, 4.342, 16.465], [2.611, 4.535, 15.13], [2.913, 8.274, 15.572], [9.534, 6.178, 12.132]]}, "run_times": ["melt and quench of 2 cells with the learned potential PET-MAD, 64 runs (168 atoms): 4,384 to 7,392 s each on 4 vCPUs (AMD EPYC).", "r²SCAN relaxation, 128 runs (168 atoms): 112 to 1,447 s each on 16 vCPUs (AMD EPYC, Intel Xeon).", "HSE06 single point, 4 runs (168 atoms): 461 to 690 s each on 16 vCPUs (AMD EPYC, Intel Xeon)."]}